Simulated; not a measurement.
{"formula": "PdTiTeO6", "space_group": "P-31c", "property": "relaxed structure and formation energy", "method": {"name": "r²SCAN", "program": "dft", "known_error": "On oxides and halides in our tests, it missed measured formation enthalpies by 0.07 eV per atom and volumes by 1% on average. Its competing phases and elements may have used any of our builds. Put on one zero, their energies agreed within 0.13 meV per atom in nine of ten, but about one magnetic run in fifty ended in another state."}, "notes": ["A learned potential took the relaxation's first steps, and DFT finished it. No distortion of lower symmetry was looked for, except any that an order of spins or orbitals brings, so the crystal may be unstable against one.", "The values with spin–orbit coupling rest on a further run, with no atom moved and the spins started along c. All the others leave it out.", "The hull is built from a list of measured and predicted phases of these elements, in the same method. Most of those were relaxed by a learned potential and then loosely by DFT, which in a few left the potential's cell as it was.", "In our tests the cohesive energies of 22 transition metals missed by 0.4 eV per atom on average, and a compound carries its elements' errors in proportion.", "Our list of phases has no other structure of this formula, so none was compared.", "A non-collinear magnetic order, of which none was calculated, may be lower.", "r²SCAN can choose the wrong magnetic order, or give one to a crystal that really has none."], "caution": "Some of these results are doubtful; see the notes after them.", "structure": {"cell": {"a": 5.151, "c": 9.204}, "sites": [["Pd", "2b", 0, 0, 0], ["Ti", "2c", "1/3", "2/3", 0.25], ["Te", "2d", "2/3", "1/3", 0.25], ["O", "12i", 0.0053, 0.3672, 0.6363]], "relaxed_in": "r²SCAN", "before_relaxation": {"source": "a calculated one from the Alexandria database", "space_group": "P-31c", "cell": {"a": 5.213, "c": 9.305}, "sites": [["Pd", "2b", 0, 0, 0], ["Ti", "2c", "1/3", "2/3", 0.25], ["Te", "2d", "2/3", "1/3", 0.25], ["O", "12i", 0.0036, 0.3661, 0.6361]]}}, "values": {"formation_energy_eV_per_atom": -1.595, "energy_above_hull_meV_per_atom": 58, "cohesive_energy_eV_per_atom": 4.72, "band_gap_eV": 1.66, "gap_is_direct": false, "least_direct_gap_eV": 1.68, "density_g_per_cm3": 5.93, "volume_Å3_per_atom": 11.75, "magnetic_order": "antiferromagnetic", "kind_of_order_is_decided_in_this_method": true, "net_moment_μB_per_formula_unit": 0.0, "formation_energy_with_spin_orbit_eV_per_atom": -1.587, "band_gap_with_spin_orbit_eV": 1.64, "dimensions_of_bonding": 3, "is_polar": false, "nearest_neighbours_Å": {"Te–O": 1.93, "Ti–O": 1.97, "Pd–O": 2.26}, "neighbours": {"Pd": "6 O at 2.26 Å [PdO₆ octahedron]", "Ti": "6 O at 1.97 Å [TiO₆ octahedron, angles 80 to 94°]", "Te": "6 O at 1.93 Å [TeO₆ octahedron, angles 81 to 93°]", "O": "1 Te at 1.93 Å, 1 Ti at 1.97 Å (Te–O–Ti 100°) and 1 Pd at 2.26 Å"}, "shortest_distances_of_other_pairs_Å": {"Pd–Ti": 3.76}, "lowest_mixture_of_other_formulas": [{"formula": "TeO3", "space_group": "R-3c", "share_of_atoms": 0.444, "formation_energy_eV_per_atom": -0.932, "structure_is_from": "the Materials Project"}, {"formula": "TiO2", "space_group": "I4_1/amd", "share_of_atoms": 0.333, "formation_energy_eV_per_atom": -3.326, "structure_is_from": "the Materials Project"}, {"formula": "PdO", "space_group": "P4_2/mmc", "share_of_atoms": 0.222, "formation_energy_eV_per_atom": -0.586, "structure_is_from": "the Materials Project"}], "energy_above_that_mixture_meV_per_atom": 58}, "notes_on_the_results": {"notes": ["Through its 6 O, Pd shares corners with 6 Ti and 6 Te. Through its 6 O, Ti shares edges with 3 Te, and corners with 6 Pd. Through its 6 O, Te shares edges with 3 Ti, and corners with 6 Pd.", "The formation energy is relative to fcc Pd (ferromagnetic in r²SCAN, unlike the real metal; the moments lower that metal by about 10 meV per Pd atom), ω-Ti (lower in r²SCAN than its usual form), trigonal Te and O₂ molecules.", "The TiO₂ in the mixture lies 14 meV per atom below its usual form, which is in space group P4_2/mnm (COD 9001681).", "The band gap is indirect, from L to a point near k = (0.29, −0.11, 0.37). The least direct gap lies at L. Here k is in the reciprocal axes of the conventional cell.", "Without a U, the gap in r²SCAN of a compound with moments on an open d shell can be several times too narrow."]}, "run_times": {"relaxation_and_ground_state": ["The learned potential PET-MAD, first guess at the structure, which DFT may not use (18 atoms): 9 s on 4 vCPUs (AMD EPYC).", "r²SCAN single point, 6 runs (18 atoms): from 8 s (48 k-points, light settings) to 17 s (96 k-points, spin-polarised, light settings) on 4 vCPUs (AMD EPYC), summing to 77 s.", "r²SCAN single point, 7 runs (spin-polarised): from 9 s (18 atoms, 196 k-points) to 35 s (72 atoms, 24 k-points, light settings) on 16 vCPUs (AMD EPYC), summing to 2.1 min.", "r²SCAN relaxation (18 atoms, 48 k-points, spin-polarised, 6 steps): 13 s on 16 vCPUs (AMD EPYC).", "r²SCAN single point with band energies, 3 runs (18 atoms, 196 k-points, spin-polarised): from 14 s (bands at 42 k-points) to 20 s (bands at 74 k-points) on 16 vCPUs (AMD EPYC), summing to 49 s.", "r²SCAN single point with band energies (18 atoms, 48 k-points, bands at 16 k-points, spin-polarised): 18 s on 4 vCPUs (AMD EPYC).", "r²SCAN+SOC single point with band energies (18 atoms, 48 k-points, bands at 16 k-points): 16 s on 16 vCPUs (AMD EPYC).", "Together these used 61 vCPU-minutes."]}}